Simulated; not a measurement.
{"formula": "PbCuAsS3", "space_group": "Pmn2_1", "property": "relaxed structure and ground state", "method": {"name": "revPBE+D3", "program": "dft", "in_general": "The crystal is relaxed with density functional theory in a plane-wave PAW code, using revPBE+D3, with spin. That is revPBE, a GGA functional, with the D3(BJ) correction for dispersion forces. DFT starts from a learned potential's guess (PET-MAD or PET-OMat) where that lies near the starting structure, and from the starting structure too where the guess goes far. A few collinear magnetic orders are tried wherever a moment survives, and the relaxation keeps the starting symmetry unless such an order lowers it. All this is at 0 K, for perfectly ordered crystals, without zero-point energy, spin–orbit coupling or a Hubbard U.", "caveats": ["Spin–orbit coupling, which is left out, may narrow or close this gap. In our tests on 186 insulators with lead, pooled over methods from PBE and r²SCAN to hybrids and G₀W₀, it took 0.3 eV off the gap in the median, and up to 1.4."]}, "values": {"volume_Å3_per_atom": 21.27, "density_g_per_cm3": 5.75, "formation_energy_eV_per_atom": -0.308, "band_gap_eV": 0.78, "least_direct_gap_eV": 0.78, "magnetic_order": "none"}, "structure": {"cell": {"a": 7.587, "b": 7.933, "c": 8.481}, "sites": [["Pb", "2a", 0, 0.0671, 0], ["Pb", "2a", 0, 0.4192, 0.3018], ["Cu", "4b", 0.2443, 0.2211, 0.7436], ["As", "2a", 0, 0.0049, 0.4709], ["As", "2a", 0, 0.5634, 0.881], ["S", "2a", 0, 0.2571, 0.5984], ["S", "2a", 0, 0.7263, 0.1058], ["S", "4b", 0.2267, 0.0683, 0.3005], ["S", "4b", 0.232, 0.3954, 0.9619]], "relaxed_in": "revPBE+D3", "starting_structure": "a measured one from the Crystallography Open Database", "before_relaxation": {"space_group": "Pmn2_1", "cell": {"a": 7.634, "b": 8.076, "c": 8.737}, "sites": [["Pb", "2a", 0, 0.0537, 0], ["Pb", "2a", 0, 0.421, 0.3134], ["Cu", "4b", 0.2411, 0.2257, 0.7348], ["As", "2a", 0, 0.0041, 0.4646], ["As", "2a", 0, 0.5632, 0.8809], ["S", "2a", 0, 0.2515, 0.5863], ["S", "2a", 0, 0.722, 0.0997], ["S", "4b", 0.2247, 0.0587, 0.3013], ["S", "4b", 0.2294, 0.3958, 0.9507]]}}, "measured": ["Measured at an unlisted temperature: a = 7.634 Å, b = 8.076 Å and c = 8.737 Å (Edenharter et al., Zeitschrift für Kristallographie 131, 397, 1970; COD 9008199). The relaxed volume is 5.2% smaller. In the measured cell, the relaxed fractional coordinates put every atom within 0.14 Å of its measured place."], "notes_on_the_results": {"notes": ["Relaxed PbCuAsS₃: space group Pmn2_1, 24 atoms in the primitive cell, 21.27 Å³ per atom, 5.75 g/cm³", "Neighbours: Pb1 has 7 S at 2.85 to 3.16 Å and 2 Cu at 3.11 Å [1 more S at 3.72 Å]. Pb2 has 8 S at 2.83 to 3.38 Å. Cu has 4 S at 2.24 to 2.36 Å and 1 Pb at 3.11 Å [CuS₄ tetrahedron, angles 102 to 115°]. As1 and As2 have 3 S at 2.27 to 2.31 Å [AsS₃ trigonal pyramid]. S1 has 2 Cu at 2.24 Å, 1 As at 2.27 Å and 1 Pb at 2.83 Å. S2 has 2 Cu at 2.30 Å, 1 As at 2.30 Å and 2 Pb at 2.85 and 2.95 Å. S3 and S4 have 1 As at 2.30 to 2.31 Å, 1 Cu at 2.31 to 2.36 Å (As–S–Cu 89 to 98°) and 3 Pb at 2.85 to 3.38 Å. The shortest Pb–As distance is 3.59 Å, Cu–Cu 3.71 Å and Pb–Pb 3.79 Å.", "Formation energy: −0.308 eV per atom, from fcc Pb (space group Fm-3m), fcc Cu (space group Fm-3m), grey As (space group R-3m) and orthorhombic S₈ (space group Fddd).", "Magnetism: no moments survive from a start with parallel spins.", "Band gap (revPBE+D3): 0.78 eV, direct, at Γ. Spin–orbit coupling, which is left out, may narrow or close this gap. In our tests on 186 insulators with lead, pooled over methods from PBE and r²SCAN to hybrids and G₀W₀, it took 0.3 eV off the gap in the median, and up to 1.4."]}, "run_times": {"this_calculation": ["The learned potential PET-MAD, first guess at the structure, which DFT may not use (24 atoms): 19 s on 4 vCPUs (AMD EPYC).", "revPBE+D3 single point, 3 runs (24 atoms): from 45 s (96 k-points) to 1.8 min (3×3×3 k-mesh, spin-polarised) on 4 vCPUs, summing to 3.4 min.", "revPBE+D3 relaxation (24 atoms, 36 k-points, 9 steps): 57 s on 16 vCPUs (AMD EPYC).", "revPBE+D3 single point with band energies (24 atoms, 54 k-points, bands at 72 k-points): 36 s on 16 vCPUs (AMD EPYC).", "revPBE+D3 single point with band energies (24 atoms, 54 k-points, bands at 4 k-points): 39 s on 4 vCPUs (AMD EPYC).", "s-dftd3, D3 dispersion energies at several volumes (24 atoms): 2 s on 4 vCPUs (Intel Xeon).", "Together these used 42 vCPU-minutes."]}}